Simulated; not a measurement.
{"series": "Loss of nPr from Zr(nPr)Z3 as a radical, in the gas", "what_changes": "the ligand Z, which stays", "about": "These values are gathered from the members' own records, and the series may have further members that aren't given here. A pair of members is compared in the methods that have both. The methods disagree on it if two put it in opposite orders, each by more than any stated margin, and it's otherwise too close to tell if one is within that margin. Signs are counted likewise. A percentage is null where the mean size is within the margin. Agreement between methods doesn't show that they're right.", "quantities": [{"quantity": "the reaction's enthalpy at 298 K, in kJ/mol", "methods_and_checks": ["Single points, in Gaussian bases, on PBE0-D3(BJ) structures, with shared vibrational and spin–orbit terms. CCSD(T) is in a triple-zeta basis, with MP2's correction to quadruple zeta. A member may never have been made. The check that follows covers only the members that are marked as within it. On 30 measured transition metals' bond enthalpies (nearly all to F, Cl or methyl, and none of them to Zr or Hf), ωB97M-V is off by a mean of 18 kJ/mol (4.8%), and passes the marks that were set beforehand."], "members": [{"member": "Zr(nPr)4 (Z = nPr, propyl)", "ωB97M-V": 298.1, "PBE0-D3(BJ)": 283.0, "r²SCAN-D4": 269.7, "ωB97M(2)": 297.1, "CCSD(T)": 299.5}, {"member": "Zr(nPr)Cl3 (Z = Cl)", "ωB97M-V": 278.7, "PBE0-D3(BJ)": 272.4, "r²SCAN-D4": 262.8, "ωB97M(2)": 281.4, "CCSD(T)": 281.3}, {"member": "Zr(nPr)(NMe2)3 (Z = NMe2, dimethylamido)", "ωB97M-V": 294.8, "PBE0-D3(BJ)": 277.2, "r²SCAN-D4": 262.8, "ωB97M(2)": 292.8, "CCSD(T)": 291.3}, {"member": "Zr(nPr)(OMe)3 (Z = OMe, methoxo)", "ωB97M-V": 279.0, "PBE0-D3(BJ)": 266.9, "r²SCAN-D4": 253.7, "ωB97M(2)": 278.1, "CCSD(T)": 279.3}], "agreement": {"margin": 4.0, "all methods": {"on_each_member's_sign": {"agree": 4, "disagree": 0}, "on_each_pair's_order": {"agree": 3, "disagree": 0, "too_close_to_tell": 3}}, "PBE0-D3(BJ) against ωB97M-V": {"on_each_member's_sign": {"agree": 4, "disagree": 0}, "on_each_pair's_order": {"agree": 4, "disagree": 0, "too_close_to_tell": 2}, "mean_difference": -12.8, "mean_absolute_difference_as_percent_of_the_mean_size": 4.4, "mean_absolute_difference_in_changes_between_members_as_percent_of_their_mean_size": 49.9}, "r²SCAN-D4 against ωB97M-V": {"on_each_member's_sign": {"agree": 4, "disagree": 0}, "on_each_pair's_order": {"agree": 3, "disagree": 0, "too_close_to_tell": 3}, "mean_difference": -25.4, "mean_absolute_difference_as_percent_of_the_mean_size": 8.8, "mean_absolute_difference_in_changes_between_members_as_percent_of_their_mean_size": 69.5}, "ωB97M(2) against ωB97M-V": {"on_each_member's_sign": {"agree": 4, "disagree": 0}, "on_each_pair's_order": {"agree": 4, "disagree": 0, "too_close_to_tell": 2}, "mean_difference": -0.3, "mean_absolute_difference_as_percent_of_the_mean_size": 0.6, "mean_absolute_difference_in_changes_between_members_as_percent_of_their_mean_size": 19.2}, "CCSD(T) against ωB97M-V": {"on_each_member's_sign": {"agree": 4, "disagree": 0}, "on_each_pair's_order": {"agree": 4, "disagree": 0, "too_close_to_tell": 2}, "mean_difference": 0.2, "mean_absolute_difference_as_percent_of_the_mean_size": 0.7, "mean_absolute_difference_in_changes_between_members_as_percent_of_their_mean_size": 26.2}}}, {"quantity": "the length of the bond that breaks, in Å", "methods_and_checks": ["Relaxed in PBE0-D3(BJ), in the DFT code. On 33 measured gas-phase bond lengths, PBE0-D3(BJ) is off by a mean of 0.009 Å (0.5%), and passes the marks that were set beforehand."], "members": [{"member": "Zr(nPr)4 (Z = nPr, propyl)", "PBE0-D3(BJ)": 2.227}, {"member": "Zr(nPr)Cl3 (Z = Cl)", "PBE0-D3(BJ)": 2.159}, {"member": "Zr(nPr)(NMe2)3 (Z = NMe2, dimethylamido)", "PBE0-D3(BJ)": 2.272}, {"member": "Zr(nPr)(OMe)3 (Z = OMe, methoxo)", "PBE0-D3(BJ)": 2.242}]}]}